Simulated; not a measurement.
{"formula": "Yb2BeSi2O7", "space_group": "P-42_1m", "property": "electric field gradients and quadrupole couplings", "method": {"name": "r²SCAN", "program": "dft", "known_error": "In our tests on 74 crystals, 83 quadrupole couplings of various elements lay typically 10% from the measured ones, and within 25% four times in five, though small ones can be far off."}, "notes": ["The gradients are for atoms at rest. Vzz is the tensor's principal value of largest size. A coupling is the size of eQVzz/h, for the isotope's tabulated quadrupole moment Q (Stone, IAEA, INDC(NDS)-0833, 2021). A site's number counts its element's sites in the structure's order.", "Spin–orbit coupling is left out, which can move the gradients at and beside Yb. In our tests it moved some heavy elements' by next to nothing, and Bi's in Bi₂Se₃ by over half.", "The remaining notes are on the crystal's structure and ground state.", "r²SCAN binds trivalent Yb too weakly, by about 0.6 eV for each Yb atom beyond its usual error, and divalent YbCl₂ by 0.4, in our tests against measurement.", "r²SCAN puts ytterbium's filled 4f states too high, so the real gap may be much wider than r²SCAN's."], "structure": {"cell": {"a": 7.43, "c": 5.019}, "sites": [["Yb", "4e", 0.1633, 0.6633, 0.4876], ["Be", "2a", 0, 0, 0], ["Si", "4e", 0.3526, 0.8526, 0.0387], ["O", "2c", 0, 0.5, 0.8376], ["O", "4e", 0.3595, 0.8595, 0.7193], ["O", "8f", 0.0849, 0.1653, 0.8199]], "relaxed_in": "r²SCAN", "starting_structure": "a guess, made by putting other elements into another crystal's structure, and relaxing or resizing it with learned potentials"}, "values": {"sites": {"Yb": {"Vzz_1e21_V_per_m2": null}, "Be": {"Vzz_1e21_V_per_m2": 0.146, "asymmetry": 0.0, "isotope": "9Be", "quadrupole_coupling_size_MHz": 0.186, "highest_NQR_line_MHz": 0.093}, "Si": {"Vzz_1e21_V_per_m2": 3.53, "asymmetry": 0.49}, "O1": {"Vzz_1e21_V_per_m2": 6.17, "asymmetry": 0.5, "Vzz_axis": "at right angles to c", "isotope": "17O", "quadrupole_coupling_size_MHz": 3.82, "highest_NQR_line_MHz": 1.1}, "O2": {"Vzz_1e21_V_per_m2": 4.48, "asymmetry": 0.21, "Vzz_axis": "towards a neighbouring Si", "isotope": "17O", "quadrupole_coupling_size_MHz": 2.77, "highest_NQR_line_MHz": 0.824}, "O3": {"Vzz_1e21_V_per_m2": 4.59, "asymmetry": 0.47, "Vzz_axis": "towards a neighbouring Si", "isotope": "17O", "quadrupole_coupling_size_MHz": 2.84, "highest_NQR_line_MHz": 0.819}}}, "ground_state": {"method": "r²SCAN", "program": "dft", "energy_above_hull_meV_per_atom": 16, "magnetic_order": "none"}, "notes_on_the_results": {"notes": ["In 10²¹ V/m², Vzz comes out as −13.3 (asymmetry 0.41) at Yb. That isn't given as a value, since the f shell may be partly filled, and this calculation can't be relied on for which of its orbitals are filled.", "By Löwdin's projections, O1's p orbital along the axis of Vzz holds 1.61 electrons, and the two across it 1.76 each on average; O2's p orbital along the axis of Vzz holds 1.62 electrons, and the two across it 1.73 each on average; O3's p orbital along the axis of Vzz holds 1.61 electrons, and the two across it 1.74 each on average. These counts move charge from anions to cations, so they compare only between sites with like neighbours, and to about 0.03 electron. In our tests an imbalance of under 0.2 electron followed the gradient poorly.", "The remaining notes are on the crystal's structure and ground state.", "Spin–orbit coupling takes the ground state's density of states at the Fermi level from 0.00 to 4.49 per eV per atom."]}, "run_times": {"this_property": ["r²SCAN single point with electric field gradients, 2 runs (24 atoms): 22 s (320 k-points) and 38 s (648 k-points) on 16 vCPUs (Intel Xeon).", "r²SCAN single point (24 atoms, 320 k-points): 37 s on 16 vCPUs (Intel Xeon).", "Together these used 26 vCPU-minutes."]}}